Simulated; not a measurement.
{"formula": "Y3HfIr4", "space_group": "P4/mmm", "property": "electric field gradients and quadrupole couplings", "method": {"name": "r²SCAN", "program": "dft", "known_error": "These runs use's own PAW data, which differ from the ground state's."}, "notes": ["The gradients are for atoms at rest. Vzz is the tensor's principal value of largest size. A coupling is the size of eQVzz/h, for the isotope's tabulated quadrupole moment Q (Stone, IAEA, INDC(NDS)-0833, 2021). A site's number counts its element's sites in the structure's order.", "Spin–orbit coupling is left out, which can move the gradients at and beside Hf and Ir. In our tests it moved some heavy elements' by next to nothing, and Bi's in Bi₂Se₃ by over half."], "caution": "Some of these results are doubtful; see the notes after them.", "structure": {"cell": {"a": 3.297, "c": 14.21}, "sites": [["Y", "1a", 0, 0, 0], ["Y", "2g", 0, 0, 0.2531], ["Hf", "1b", 0, 0, 0.5], ["Ir", "2h", 0.5, 0.5, 0.1286], ["Ir", "2h", 0.5, 0.5, 0.3918]], "relaxed_in": "r²SCAN", "starting_structure": "a calculated one from the Alexandria database"}, "values": {"sites": {"Y1": {"Vzz_1e21_V_per_m2": -5.21, "asymmetry": 0.0}, "Y2": {"Vzz_1e21_V_per_m2": -4.19, "asymmetry": 0.0}, "Hf": {"Vzz_1e21_V_per_m2": 1.46, "asymmetry": 0.0, "isotope": "177Hf", "quadrupole_coupling_size_MHz": 119, "highest_NQR_line_MHz": 25.6}, "Ir1": {"Vzz_1e21_V_per_m2": 13.5, "asymmetry": 0.0, "Vzz_axis": "along c", "isotope": "191Ir", "quadrupole_coupling_size_MHz": 267, "highest_NQR_line_MHz": 133}, "Ir2": {"Vzz_1e21_V_per_m2": -5.87, "asymmetry": 0.0, "Vzz_axis": "along c (towards a neighbouring Ir)", "isotope": "191Ir", "quadrupole_coupling_size_MHz": 116, "highest_NQR_line_MHz": 57.9}}}, "ground_state": {"method": "r²SCAN", "program": "dft", "energy_above_hull_meV_per_atom": 3, "magnetic_order": "none"}, "notes_on_the_results": {"notes": ["At Ir2, a coarser mesh of k-points changes the gradient by 13%.", "By Löwdin's projections in the DFT code, Ir1's d orbitals hold 8.13 electrons, and dxy + dx²−y² − (dxz + dyz)/2 − dz² is −0.09, with z along the axis of Vzz; Ir2's d orbitals hold 8.08 electrons, and dxy + dx²−y² − (dxz + dyz)/2 − dz² is −0.08, with z along the axis of Vzz. These counts move charge from anions to cations, so they compare only between sites with like neighbours, and to about 0.03 electron. A positive imbalance makes Vzz more positive, but uneven p orbitals, which aren't counted, often outweigh it.", "The gradient at Ir1 and Ir2 is less sure than the known error says.", "At Y1, Y2 and Hf, a coarser mesh of k-points may change the gradient by up to a quarter, or by 0.04 × 10²¹ V/m² where it is small."]}, "run_times": {"this_property": ["r²SCAN single point with electric field gradients (8 atoms, 2,592 k-points): 69 s on 4 vCPUs (Intel Xeon).", "r²SCAN single point with electric field gradients on a coarser k-mesh as a check (8 atoms, 1,176 k-points): 76 s on 4 vCPUs (Intel Xeon).", "r²SCAN single point (8 atoms, 576 k-points): 22 s on 4 vCPUs (AMD EPYC).", "Together these used 11 vCPU-minutes."]}}